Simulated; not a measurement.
{"formula": "Pd3Pb", "space_group": "Pm-3m", "property": "relaxed structure and ground state", "method": {"name": "vdW-DF-cx", "program": "VASP 6.6.1", "in_general": "The crystal is relaxed with density functional theory in VASP, a plane-wave PAW code, using vdW-DF-cx, a nonlocal van der Waals functional, with spin. DFT starts from a learned potential's guess (PET-MAD or PET-OMat) where that lies near the starting structure, and from the starting structure too where the guess goes far. A few collinear magnetic orders are tried wherever a moment survives, and the relaxation keeps the starting symmetry unless such an order lowers it. All this is at 0 K, for perfectly ordered crystals, without zero-point energy, spin–orbit coupling or a Hubbard U. VASP gives the energies, forces and stresses, and our own optimiser moves the atoms and the cell, with the stress corrected for the finite cutoff."}, "structure": {"cell": {"a": 4.048}, "sites": [["Pd", "3c", 0, 0.5, 0.5], ["Pb", "1a", 0, 0, 0]], "relaxed_in": "vdW-DF-cx", "starting_structure": "a measured one from the Crystallography Open Database", "before_relaxation": {"space_group": "Pm-3m", "cell": {"a": 4.014}, "sites": [["Pd", "3c", 0, 0.5, 0.5], ["Pb", "1a", 0, 0, 0]]}}, "values": {"volume_Å3_per_atom": 16.58, "density_g_per_cm3": 13.18, "formation_energy_eV_per_atom": -0.298, "band_gap_eV": 0.0, "magnetic_order": "none"}, "measured": ["Measured at an unlisted temperature: a = 4.014 Å (Zeitschrift für Metallkunde 37, 137, 1946; COD 1538795). Cells that old were often given in kX units, and so may be 0.2% too short. The relaxed volume is 2.6% larger."], "notes_on_the_results": {"notes": ["Relaxed Pd₃Pb: space group Pm-3m, 4 atoms in the primitive cell, 16.58 Å³ per atom, 13.18 g/cm³", "Neighbours: Pd has 8 Pd at 2.86 Å and 4 Pb at 2.86 Å [cuboctahedron]. Pb has 12 Pd at 2.86 Å [cuboctahedron].", "Formation energy: −0.298 eV per atom, from fcc Pd (space group Fm-3m) and fcc Pb (space group Fm-3m).", "Magnetism: no moments. No lower state came from starting with parallel spins.", "Band gap (vdW-DF-cx): none, as the valence and conduction bands overlap, by at least 0.44 eV. The density of states at the Fermi level, averaged over about 0.1 eV, is 0.20 per eV per atom."]}, "run_times": {"this_calculation": ["VASP, vdW-DF-cx single point, 3 runs (4 atoms, light settings): from 19 s (500 k-points) to 34 s (500 k-points, spin-polarised) on 16 vCPUs, summing to 77 s.", "The learned potential PET-OMat, finite-difference Hessian to precondition DFT's relaxation, 2 runs (4 atoms): 9 s each on 4 vCPUs (AMD EPYC).", "VASP, vdW-DF-cx relaxation, 2 runs (4 atoms): 71 s (250 k-points, 4 steps) and 2.1 min (13×13×13 k-mesh, 3 steps) on 16 vCPUs (AMD EPYC).", "VASP, vdW-DF-cx single point with band energies (4 atoms, 686 k-points, bands at 295 k-points): 59 s on 16 vCPUs (AMD EPYC).", "Together these used 90 vCPU-minutes."]}}